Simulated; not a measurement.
{"formula": "ZnGa2O4", "space_group": "Fd-3m", "property": "relaxed structure and ground state", "method": {"name": "r²SCAN+D4", "program": "dft", "in_general": "The crystal is relaxed with density functional theory in a plane-wave PAW code, using r²SCAN+D4, with spin. That is r²SCAN, a meta-GGA functional, with the D4 correction for dispersion forces. DFT starts from a learned potential's guess (PET-MAD or PET-OMat) where that lies near the starting structure, and from the starting structure too where the guess goes far. A few collinear magnetic orders are tried wherever a moment survives, and the relaxation keeps the starting symmetry unless such an order lowers it. All this is at 0 K, for perfectly ordered crystals, without zero-point energy, spin–orbit coupling or a Hubbard U. D4 adds an attraction between pairs of atoms, whose strength goes by their elements, their numbers of neighbours and their estimated charges, and a term for triples. For many elements the pairs' strength can change abruptly with the number of neighbours, which put steps of up to 40 meV per atom in the energies of their measured crystals as we scaled the cells. Such steps turned up with Be, Na, Mg, K, Ca, Cr, Mn, Fe, Co, Ni, Rb, Sr, Tc, Ru, Pd, In, Sn, Cs, Ba, Eu, Re, Os, Tl and Pb, though seldom with some of them. Smaller ones, of up to about 7 meV per atom, also turned up with some of the other elements, most often Mo and W."}, "structure": {"origin_choice": 2, "cell": {"a": 8.304}, "sites": [["Zn", "8a", 0.125, 0.125, 0.125], ["Ga", "16d", 0.5, 0.5, 0.5], ["O", "32e", 0.2615, 0.2615, 0.2615]], "relaxed_in": "r²SCAN+D4", "starting_structure": "a calculated one from the Materials Project", "before_relaxation": {"space_group": "Fd-3m", "origin_choice": 2, "cell": {"a": 8.342}, "sites": [["Zn", "8a", 0.125, 0.125, 0.125], ["Ga", "16d", 0.5, 0.5, 0.5], ["O", "32e", 0.2615, 0.2615, 0.2615]]}}, "values": {"volume_Å3_per_atom": 10.23, "density_g_per_cm3": 6.24, "formation_energy_eV_per_atom": -2.063, "band_gap_eV": 3.3, "least_direct_gap_eV": 3.48, "magnetic_order": "none"}, "notes_on_the_results": {"notes": ["Relaxed ZnGa₂O₄: space group Fd-3m, 14 atoms in the primitive cell, 10.23 Å³ per atom, 6.24 g/cm³", "Neighbours: Zn has 4 O at 1.96 Å [ZnO₄ tetrahedron]. Ga has 6 O at 1.99 Å [GaO₆ octahedron, angles 84 to 96°]. O has 1 Zn at 1.96 Å and 3 Ga at 1.99 Å. The shortest Ga–Ga distance is 2.94 Å, Zn–Ga 3.44 Å and Zn–Zn 3.60 Å.", "Formation energy: −2.063 eV per atom, from hcp Zn (space group P6_3/mmc), α-Ga (space group Cmce) and O₂ molecules.", "Magnetism: no moments survive from a start with parallel spins.", "Band gap (r²SCAN+D4): 3.30 eV, indirect, from a point near k = (0.56, 0.56, 0) to Γ. The least direct gap is 3.48 eV, at Γ. Here k is in the reciprocal axes of the conventional cell."]}, "run_times": {"this_calculation": ["r²SCAN+D4 single point, 2 runs (14 atoms): 5 s (7×7×7 k-mesh) and 9 s (4×4×4 k-mesh, spin-polarised) on 4 vCPUs (Intel Xeon).", "r²SCAN+D4 relaxation (14 atoms, 4×4×4 k-mesh, 4 steps): 11 s on 4 vCPUs (Intel Xeon).", "r²SCAN+D4 single point with band energies, 2 runs (14 atoms, 4×4×4 k-mesh): 5 s (bands at 33 k-points) and 5 s (bands at 9 k-points) on 4 vCPUs.", "Together these used 2.3 vCPU-minutes."]}}